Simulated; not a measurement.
{"formula": "MgCd7O8", "space_group": "P3m1", "property": "point defect", "of": {"defect": "Cl on O's site", "site": ["O", "1b", "1/3", "2/3", 0.8873]}, "method": {"name": "r²SCAN supercell at one k-point, searched from several starting structures in PBEsol, relaxed in VASP, given its energies by single points in our DFT code, corrected for its size, and set against HSE06's band edges", "program": "VASP 6.6.1 for the supercells' structures, with our DFT code for their energies, our DFT code for the band edges and the permittivity, and pydefect 0.10.1 for the correction", "known_error": "Twenty donors' levels were 0.15 eV from measured ones on average, but the seven deeper than 0.1 eV were 0.4 off and the worst 1.4; formation energies were 0.5 eV off for Schottky and Frenkel pairs, nearly all in halides, and a like calculation of neutral oxygen vacancies was 0.8 eV off. All those tests but the oxygen vacancies' had VASP's energies for the supercells, and not our DFT code's. The cells weren't relaxed again in our DFT code, which would usually change the energies only slightly."}, "notes": ["Only the nearest neighbours are listed, so longer bonds may be left out.", "The remaining notes are on the crystal's structure and ground state.", "The gap of an oxide of Zn, Cd, In or tetravalent Sn in r²SCAN is often half the real one."], "caution": "Some of these results are doubtful; see the notes after them.", "structure": {"cell": {"a": 7.184, "c": 5.597}, "sites": [["Mg", "1a", 0, 0, 0], ["Cd", "1b", "1/3", "2/3", 0.4919], ["Cd", "3d", 0.5026, 0.4974, 0.9916], ["Cd", "3d", 0.8376, 0.1624, 0.498], ["O", "1a", 0, 0, 0.3512], ["O", "1b", "1/3", "2/3", 0.8873], ["O", "3d", 0.5019, 0.4981, 0.3877], ["O", "3d", 0.8464, 0.1536, 0.8947]], "relaxed_in": "r²SCAN", "starting_structure": "a calculated one, made by putting other elements into a structure from the Materials Project or the Crystallography Open Database and relaxing it with the learned potential PET-OMat"}, "values": {"host_band_gap_eV": 1.46, "stable_charges": [1, 0], "further_charges_may_be_stable": true, "transition_levels": [{"charges": "+1/0", "above_valence_band_eV": 1.44, "below_conduction_band_eV": 0.02, "kind": "shallow donor"}], "formation_energy_with_fermi_level_at_valence_band_top_eV": {"+1": -1.83, "0": -0.39}, "formation_energy_with_fermi_level_in_mid_gap_eV": -1.1, "growth_for_these_energies": {"favours_the_defect": "most", "chemical_potentials_from_elements_at_0_K_eV": {"Cl": -2.08, "O": -2.51}, "in_equilibrium_with": ["the phases into which the crystal would decompose, in its place", "elemental Cd", "solid CdO from the Materials Project", "solid Cd₃O₂Cl₂ from the Materials Project"]}}, "ground_state": {"method": "r²SCAN", "program": "our DFT code", "energy_above_hull_meV_per_atom": 89, "magnetic_order": "none"}, "notes_on_the_results": {"notes": ["Its formation energy is below zero at every Fermi level, so either the crystal takes up this defect in bulk, or a competing phase that would limit it isn't listed.", "Charges from +1 to −1 were calculated, in a supercell of 96 atoms whose images lie 11.2 Å apart. There, at one mean-value k-point, away from Γ, VASP relaxed twelve defect structures with PBEsol, and then, with r²SCAN, the best at each charge that the defect held. A relaxation stops, often at its first step in the second functional, once it is predicted to gain under 4 meV more in the first or 8 meV in the second, and that gain is counted. One that runs out of steps may have up to 50 meV left. The size correction (after Kumagai and Oba) uses a static permittivity of 9.7 to 11.0 by axis, from our DFT code's perturbation theory with r²SCAN. That functional gives this crystal a direct gap of only 0.51 eV, so the permittivity is a rough one, from a coarse k-mesh that avoids the points of high symmetry. Of three sites it is on the one that is lowest at a charge of +1, by 0.10 and 0.38 eV in PBEsol. Its other charges were started only there, and on another site its levels may differ. Of the four sites that O has, only three were calculated.", "Aligned by the mean electrostatic potential, HSE06's valence-band top lies 0.67 eV below r²SCAN's, and its conduction-band bottom 0.30 eV above r²SCAN's, whose gap is 0.49 eV with the supercell's settings. Unless it is said below, a deep level stays put while those edges move, so its depth changes by that edge's shift.", "The formation energies and levels are from single points in our DFT code with r²SCAN, at the same k-point, on the structures that VASP relaxed: the perfect cell's and the defect's at a charge of +1. The elements' energies are our DFT code's too, as the chemical potentials are. The structures, the spins, the orbitals that decide which states count and the band masses are VASP's. So are r²SCAN's own gap and band edges above.", "The level (+1/0) is shallow: no deeper state of its electron was found by a search that began in PBEsol, and a hydrogen-like model with a calculated band mass of 0.15 free-electron masses binds it by roughly 0.02 eV.", "At a charge of +1, it has 4 Cd at 2.60 to 2.69 Å, where O had 4 Cd at 2.19 to 2.21 Å.", "These energies put the crystal 89 meV per atom above its competing phases of other formulas, so it is taken as level with them, which narrows the chemical potentials' range or fixes them.", "At a charge of −1 the extra electrons spread widely from each of the search's usual starting structures that settled in PBEsol, whose conduction band lies too low. So four distorted starting structures were relaxed again at a k-point where that band lies 0.93 eV higher. None gave a settled structure with those electrons localised in the gap. A DX centre isn't ruled out.", "Cl₂ and O₂ are taken as no richer than at 1000 K and 1 bar, and all else is at 0 K. No growth is in equilibrium with so unstable a crystal. Its own atoms' chemical potentials are on average 0.09 eV higher than those that are used, and one element's may be many times that, which would shift the formation energies, but not the levels. The supercell's shape and volume were held, and the strain around this Cl reaches its images, so the formation energies may be too high or too low."]}, "run_times": {"this_property": ["Our DFT code, r²SCAN single point (16 atoms, 48 k-points): 10 s on 4 vCPUs (Intel Xeon).", "Our DFT code, HSE06 single point (16 atoms, 80 k-points): 66 s on 16 vCPUs (AMD EPYC).", "Our DFT code, r²SCAN single point with band energies (16 atoms, 96 k-points, bands at 4 k-points): 20 s on 4 vCPUs (AMD EPYC).", "Our DFT code, r²SCAN DFPT permittivity and Born charges with their ground state (16 atoms, 36 k-points): 3.5 min on 16 vCPUs (AMD EPYC).", "Our DFT code, r²SCAN DFPT Γ-point phonons with their ground state (16 atoms, 36 k-points): 27 min on 16 vCPUs (AMD EPYC).", "pydefect, finite-size charge corrections, 11 runs: 2 to 4 s each on 4 vCPUs (AMD EPYC), summing to 33 s.", "Our DFT code, r²SCAN single point, 2 runs (96 atoms, 1 k-point): 66 s and 3.2 min (charged cell) on 4 vCPUs (Intel Xeon).", "Its runs, timed or not, include those on the perfect crystal, and any on an element, but not those behind its hull of competing phases."]}}